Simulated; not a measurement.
{"formula": "KCuScSe3", "space_group": "P2_1/m", "property": "band gap", "method": {"name": "HSE06, without phonons or spin–orbit coupling", "program": "dft", "known_error": "In our tests HSE06 closed several narrow gaps, of up to 0.3 eV, and an optical one of 0.75 eV. A zero can also be false where the real crystal has a lower symmetry."}, "notes": ["The calculation keeps the crystal's symmetry, so it could miss a gap that needs orbitals or charges to order, or atoms to pair."], "values": {"band_gap_eV": 0.0}, "structure": {"cell": {"a": 8.833, "b": 3.838, "c": 9.4, "beta": 111.71}, "sites": [["K", "2e", 0.2122, 0.25, 0.2414], ["Cu", "2e", 0.0817, 0.25, 0.598], ["Sc", "2e", 0.6751, 0.25, 0.1433], ["Se", "2e", 0.1143, 0.25, 0.8622], ["Se", "2e", 0.5324, 0.25, 0.8377], ["Se", "2e", 0.7877, 0.25, 0.4628]], "relaxed_in": "r²SCAN+rVV10", "starting_structure": "a calculated one from the Alexandria database"}, "ground_state": {"method": "r²SCAN+rVV10", "program": "dft", "energy_above_hull_meV_per_atom": 30, "band_gap_eV": 0.0, "magnetic_order": "none"}, "run_times": {"this_property": ["HSE06 single point with band energies (12 atoms, 63 k-points, bands at 11 k-points): 86 s on 16 vCPUs (Intel Xeon).", "HSE06 single point (12 atoms, 63 k-points): 44 s on 16 vCPUs (Intel Xeon).", "Together these used 35 vCPU-minutes."]}}